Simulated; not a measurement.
{"fragment": "HCl", "formula": "HCl", "covered_by": "P*, 16 in the cell, or 10.2 a nm²", "face": "IrSi(011)", "about": "Part of a network of reactions for the thermal atomic layer deposition of IrSi on itself. The slab was cut from the crystal at rev-vdW-DF2's lattice (a = 5.556, b = 3.295, c = 6.265 Å), and is 7.4 Å thick, with its lowest 50% of atoms held and Si outermost. In rev-vdW-DF2 it had the lowest surface energy, by only 1 to 3%, of 38 endings of 9 low-index faces that aren't polar, each in its smallest cell, at chemical potentials midway between those of the film's equilibria with its two neighbouring solids. In rev-vdW-DF2's tests of this slab with Cl, CO and an adatom, a finer k-mesh than the energies' moved an energy of adsorption by up to 0.03 eV (1.6%), and more held layers by 0.07 eV (4.1%), where the percentages are of those energies' mean size.", "method": "Plane-wave PAW DFT in our DFT code. rev-vdW-DF2 made the structures and vibrations, from starts that learned potentials proposed, and r²SCAN+rVV10, optB88-vdW and RPBE are single points on those structures. optB88-vdW is close kin to rev-vdW-DF2, so their agreement shows little. RPBE has no dispersion, so it binds large fragments too weakly, to the slab and to each other. A star marks what is adsorbed. Energies are electronic, with no zero-point energy unless they say so. PET-MAD ran with D3 dispersion. The slab is Ir48Si48, with its lowest 48 atoms held, in a cell of 1.57 nm² by 27.5 Å, with a dipole correction. Its k-mesh is 2×2 shifted for structures and 2×2 shifted for energies, which are extrapolated from a Gaussian smearing of 0.2 eV. Each energy had a search for lower electronic states. rev-vdW-DF2's also tested for a magnet, and the other methods have spin only where it found one. In a bond or a structure the slab's atoms are marked (s) and the layer's (l), and z is from the slab's highest atom under the layer alone. Atoms count as bonded within 1.22 times the sum of their covalent radii plus 0.1 Å, and hollows of different stacking aren't told apart. Wavenumbers are with the slab held still, so by the reduced mass the stretch of a bond to one of its atoms is too low, by up to about half where that atom is much the lighter. The layer is held still too, so the stretch of a heavy atom's bond to one of its light atoms can be several times too low. The layer serves as the surface. Its atoms stay near their places in the lowest arrangement found in which all touch the slab, and none of the slab's moves by over about 1.8 Å. Each energy is taken against that layer alone. Whatever the equation names is added to the whole layer. Whether such a layer would form, or last at a process's temperature, isn't tested here.", "the_layer_alone_in_rev-vdW-DF2": {"copies_by_their_bonds": {"P to 2 Ir": 8, "P to 1 Si": 8}, "contacts_of_bonding_length_between_copies": {"P–P": 16}}, "known_errors": ["Against 9 binding energies of H, O and small molecules on Ru, Rh and Ir, derived from measurements, the mean absolute error was 0.33 eV (29% of the mean size) in rev-vdW-DF2, 0.49 (43%) in r²SCAN+rVV10, 0.33 (29%) in optB88-vdW and 0.29 (25%) in RPBE. In rev-vdW-DF2, all of them were too strong. RPBE's error is mostly that of NH₃ and two alkanes, which it binds too weakly or not at all. In rev-vdW-DF2, 7 differences between them of over 0.2 eV (0.61 on average) were 25% off, and 100% had the right sign. So rev-vdW-DF2 missed our pass mark (0.2 eV and 25%, with differences under 50% off and 85% right in sign). Trends between faces are barely tested. No measured case had a halogen, a precursor or a large ligand, or was on Mo or a compound.", "That check is of clean faces. Among spectators only two values were checked, water's binding among O on Ru and CO's barrier to burning among O on Rh (with 0.44 of a layer, against the measured 0.5), and the mean absolute error was 0.18 eV (20% of the mean size) in rev-vdW-DF2, 0.33 (37%) in r²SCAN+rVV10, 0.18 (21%) in optB88-vdW and 0.27 (30%) in RPBE. These are too few for a pass.", "A lower arrangement may exist. A fragment that is no step's reactant has seldom had such a start.", "Of 161 random states and tops on covered faces, a search twice as long from another seed found one lower by over 0.1 eV for 29 (18%), by 1.12 eV at most, and only a higher one for 25. It found one for 1 of the 2 that had none.", "In 14 random cases with no spin in the narrower cells, VASP's r²SCAN+rVV10 gave the saddles' heights over their two ends within 0.008 eV of this program's on average (1.0% of their mean size), and 0.04 eV at worst."], "search": "The learned potential PET-MAD relaxed 32 starts, and then 16 changes to the lowest. Another learned potential relaxed the lowest again, with more starts. DFT relaxed 5 of the proposed structures.", "reaction": "HCl(g) → HCl*", "its_energy_eV": {"covered": {"rev-vdW-DF2": -0.26, "r²SCAN+rVV10": -0.28, "optB88-vdW": -0.3, "RPBE": 0.05, "range": "0.35 eV, 157% of their mean size (0.04 eV without RPBE)", "signs": "differ, but only by RPBE's"}, "clean": {"rev-vdW-DF2": -0.34, "r²SCAN+rVV10": -0.39, "optB88-vdW": -0.36, "RPBE": 0.0}}, "rise_from_the_clean_face_eV": {"rev-vdW-DF2": 0.08, "r²SCAN+rVV10": 0.11, "optB88-vdW": 0.07, "RPBE": 0.06, "range": "0.05 eV, of values near zero (0.04 eV without RPBE)", "signs": "agree"}, "in_rev-vdW-DF2": {"bonded": "no bond to the slab", "bonded_on_the_clean_face": "no bond to the slab", "bonds_to_the_slab_Å": "none, and the nearest contact is 2.33 Å", "own_bonds_Å": {"Cl1–H2": 1.32}, "bader_charge_e": -0.06, "bader_charges_e": {"Cl1": -0.34, "H2": 0.28}, "work_function_eV": {"the_layer_alone": 4.91, "with_it": 5.03}, "wavenumbers_cm-1": "23 48 80 349 356 2470", "structure_Å": "Cl1 0.00 0.00 4.12; H2 -1.05 0.60 3.59"}, "run_times": ["a search for a fragment's layers with the learned potential PET-MAD (124 atoms): 3,946 s on 16 vCPUs (AMD EPYC).", "anneals by molecular dynamics, and relaxations with a learned potential, and not DFT (112 atoms): 99 s on one shared H100.", "relaxations with a learned potential, and not DFT, 2 runs (112 to 114 atoms): 1 to 6 s each on one shared H100.", "rev-vdW-DF2 relaxation of a slab in our DFT code, 9 runs (112 to 114 atoms): 118 to 542 s each on 16 vCPUs (AMD EPYC, Intel Xeon).", "rev-vdW-DF2 single point on a slab in our DFT code, with a search for lower electronic states, 4 runs (112 to 114 atoms): 51 to 1,640 s each on 16 vCPUs (AMD EPYC, Intel Xeon).", "a search for a fragment's poses with the learned potential PET-MAD (114 atoms): 183 s on 16 vCPUs (AMD EPYC).", "r²SCAN+rVV10 single point on a slab in our DFT code, with a search for lower electronic states, 2 runs (112 to 114 atoms): 167 to 330 s each on 16 vCPUs (AMD EPYC, Intel Xeon).", "optB88-vdW single point on a slab in our DFT code, with a search for lower electronic states, 2 runs (112 to 114 atoms): 49 to 97 s each on 16 vCPUs (AMD EPYC, Intel Xeon).", "RPBE single point on a slab in our DFT code, with a search for lower electronic states, 2 runs (112 to 114 atoms): 40 to 42 s each on 16 vCPUs (AMD EPYC).", "rev-vdW-DF2 force constants of an adsorbate by finite differences in our DFT code (114 atoms): 411 s on 16 vCPUs (Intel Xeon)."]}